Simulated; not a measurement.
{"formula": "K3NaMgCl6", "space_group": "R-3c", "property": "spin–orbit splittings at the band edges", "method": {"name": "r²SCAN with spin–orbit coupling", "program": "dft", "known_error": "In our tests on 11 semiconductors with no atom heavier than tellurium, r²SCAN's split-off energies were typically 5% under the measured ones (in Carrier and Wei, arXiv:cond-mat/0403409), while its gaps are usually too narrow, and its spin splittings have had only one test against measurement (Sakano et al., arXiv:1205.3005)."}, "notes": ["The bands, and so the gap, were made self-consistent with spin–orbit coupling, with no atom moved.", "The crystal has an inversion, which with time reversal keeps every level twofold, so no band's spins are split.", "Coordinates of k are in the reciprocal axes of the conventional cell.", "The remaining notes are on the crystal's structure and ground state.", "The gap of a halide in r²SCAN+rVV10 is typically 25 to 35% too narrow, by our tests."], "structure": {"cell": {"a": 11.903, "c": 13.74}, "sites": [["K", "18e", 0.3768, 0, 0.25], ["Na", "6a", 0, 0, 0.25], ["Mg", "6b", 0, 0, 0], ["Cl", "36f", 0.0271, 0.1813, 0.3912]], "relaxed_in": "r²SCAN+rVV10", "starting_structure": "a guess, made by putting other elements into another crystal's structure, and relaxing or resizing it with learned potentials"}, "values": {"r²SCAN_gap_without_the_coupling_eV": 6.0, "r²SCAN_gap_with_the_coupling_eV": 5.99, "valence_top_at": "zone-boundary point k = (0.5, 0.5, 0)", "conduction_bottom_at": "Γ", "valence_spin_splitting_meV": 0, "valence_spin_splitting_coefficient_α_eV_Å": 0, "conduction_spin_splitting_meV": 0, "conduction_spin_splitting_coefficient_α_eV_Å": 0}, "ground_state": {"method": "r²SCAN+rVV10", "program": "dft", "energy_above_hull_meV_per_atom": 0, "magnetic_order": "none"}, "notes_on_the_results": {"notes": ["Without the coupling, neither edge is a threefold level that lies clear of the other bands, so no split-off energy is given."]}, "run_times": {"this_property": ["r²SCAN single point (22 atoms, 3×3×3 k-mesh): 12 s on 4 vCPUs (AMD EPYC).", "r²SCAN single point (22 atoms, 108 k-points): 10 s on 16 vCPUs (AMD EPYC).", "r²SCAN single point with band energies (22 atoms, 3×3×3 k-mesh, bands at 27 k-points): 9 s on 16 vCPUs (AMD EPYC).", "r²SCAN single point with band energies (22 atoms, 3×3×3 k-mesh, bands at 9 k-points): 14 s on 4 vCPUs (AMD EPYC).", "r²SCAN+SOC single point with band energies (22 atoms, 3×3×3 k-mesh, with a search for the band edges over many further k-points): 18 s on 16 vCPUs (AMD EPYC).", "Together these used 12 vCPU-minutes."]}}